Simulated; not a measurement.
{"formula": "C13H10N2O4", "space_group": "Pc", "property": "Bader charges", "method": {"name": "r²SCAN+rVV10, with Bader's analysis of the density", "program": "our DFT code", "known_error": "In our tests on over 100 crystals, our DFT code's and VASP's mean charges of an element differed by 0.01 e in the median, and by about 0.3 e at most, in perchlorates, where our DFT code's match a calculation with all the electrons."}, "notes": ["Sites are numbered by element in the order of the structure's list, and are given only where an element's atoms differ by 0.05 e or more.", "A Bader charge is not an oxidation state: in a salt it's usually smaller, and in an alloy it also counts how the atoms share the space.", "Our own script averages the atoms' charges, and gives any maximum of the density on a bond between two like atoms of a non-metal or metalloid to those atoms.", "The remaining notes are on the crystal's structure and ground state.", "In a crystal of molecules, the gap in r²SCAN+rVV10 was typically 35 to 45% narrower than by G₀W₀ in our tests."], "structure": {"cell": {"a": 9.553, "b": 4.806, "c": 11.787, "beta": 93.92}, "sites": [["C", "2a", 0, 0.0274, 0], ["C", "2a", 0.0025, 0.097, 0.6092], ["C", "2a", 0.098, 0.2456, 0.9642], ["C", "2a", 0.2924, 0.4409, 0.5311], ["C", "2a", 0.3029, 0.2812, 0.4328], ["C", "2a", 0.3864, 0.3968, 0.6256], ["C", "2a", 0.4064, 0.078, 0.4311], ["C", "2a", 0.4888, 0.1935, 0.6226], ["C", "2a", 0.4987, 0.0322, 0.5254], ["C", "2a", 0.8075, 0.2759, 0.4406], ["C", "2a", 0.8102, 0.401, 0.5474], ["C", "2a", 0.8994, 0.0647, 0.4175], ["C", "2a", 0.9073, 0.3104, 0.6307], ["H", "2a", 0.0923, 0.1306, 0.7619], ["H", "2a", 0.1883, 0.2667, 0.1218], ["H", "2a", 0.2301, 0.3142, 0.3601], ["H", "2a", 0.3801, 0.5238, 0.7014], ["H", "2a", 0.4135, -0.0482, 0.3554], ["H", "2a", 0.5613, 0.1627, 0.6961], ["H", "2a", 0.5772, 0.1294, 0.0232], ["H", "2a", 0.7368, 0.4363, 0.065], ["H", "2a", 0.8926, -0.0281, 0.3339], ["H", "2a", 0.9134, 0.4071, 0.7139], ["O", "2a", 0.0929, 0.3247, 0.8629], ["O", "2a", 0.096, -0.0118, 0.1907], ["O", "2a", 0.6356, 0.4251, 0.8699], ["O", "2a", 0.7024, 0.2476, 0.2592], ["N", "2a", 0.1893, 0.3549, 0.0436], ["N", "2a", 0.7083, 0.3716, 0.3508]], "relaxed_in": "r²SCAN+rVV10", "starting_structure": "a measured one from the Crystallography Open Database"}, "values": {"mean_charges_e": {"C": 0.2, "H": 0.19, "O": -0.87, "N": -0.5}, "charges_of_unlike_sites_e": {"C1": 0.0, "C2": 0.62, "C3": 1.5, "C4": 0.36, "C5": -0.02, "C6": -0.03, "C7": -0.03, "C8": -0.03, "C9": -0.03, "C10": 0.26, "C11": 0.02, "C12": 0.02, "C13": 0.0, "H1": 0.66, "H2": 0.49, "H3": 0.09, "H4": 0.06, "H5": 0.06, "H6": 0.09, "H7": 0.07, "H8": 0.13, "H9": 0.12, "H10": 0.09, "O1": -1.26, "O2": -1.23, "O3": -0.49, "O4": -0.51, "N1": -1.35, "N2": 0.34}, "mean_basin_volumes_Å3": {"C": 10.0, "H": 5.4, "O": 16.5, "N": 10.0}}, "ground_state": {"method": "r²SCAN+rVV10", "program": "our DFT code", "energy_above_hull_meV_per_atom": 314, "magnetic_order": "none"}, "notes_on_the_results": {"notes": ["The remaining notes are on the crystal's structure and ground state.", "Its volume ends 7% smaller than in the measured structure from which it began. The calculation leaves out thermal and zero-point expansion."]}, "run_times": {"this_property": ["Our DFT code, r²SCAN+rVV10 single point with Bader charges (58 atoms, 84 k-points): 61 s on 16 vCPUs (Intel Xeon)."]}}